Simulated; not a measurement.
{"formula": "Sr3In2O6", "space_group": "I4/mmm", "property": "surface energy and band edges", "of": {"face": "(1 0 3)", "termination": "Sr, with 2 O at 0.71 Å beneath it as cut"}, "method": {"name": "r²SCAN on a slab, with HSE06 for the band edges that are marked so", "program": "dft", "known_error": "In our tests on ten faces, ionisation energies were on average 0.4 eV off in HSE06 and 0.8 in r²SCAN, and up to 1.1 and 1.7 too low (MgO), and seven faces' affinities 0.3 and 0.4 eV off on average, and up to 0.9 and 1.2; the surface energy is untested."}, "notes": ["The band edges are the crystal's own, and leave out the face's states in the gap.", "The cut breaks 24.4 Sr–O (2.63 to 2.94 Å) and 4.1 In–O (2.10 Å) bonds per nm², for the two new faces together.", "The slab is bare and stoichiometric. A learned potential (PET-OMat) chose its cut and starting positions, from which r²SCAN relaxed it, with its middle held. A reconstruction may have been missed.", "The remaining notes are on the crystal's structure and ground state.", "The gap of an oxide of Zn, Cd, In or tetravalent Sn in r²SCAN is often half the real one."], "caution": "Some of these results are doubtful; see the notes after them.", "values": {"surface_energy_J_per_m2": 1.0, "ionisation_energy_eV": 3.42, "electron_affinity_eV": 1.96, "ionisation_energy_hse06_eV": 3.87, "electron_affinity_hse06_eV": 1.64, "gap_at_face_eV": 0.65, "filled_surface_states_above_valence_top_eV": 0.13, "empty_surface_states_below_conduction_bottom_eV": 0.66, "tensile_surface_stress_averaged_over_directions_N_per_m": 0.2, "outer_atoms_move_out_from_slab_middle_A": {"Sr": -0.25}}, "structure": {"cell": {"a": 4.12, "c": 20.378}, "sites": [["Sr", "2a", 0, 0, 0], ["Sr", "4e", 0, 0, 0.1828], ["In", "4e", 0, 0, 0.3997], ["O", "4e", 0, 0, 0.2984], ["O", "8g", 0, 0.5, 0.0806]], "relaxed_in": "r²SCAN", "starting_structure": "a calculated one from the Open Quantum Materials Database", "slab": {"atoms": 55, "thickness_A": 17.6, "surface_cell": {"a": 4.12, "b": 12.09, "gamma": 99.8}}}, "ground_state": {"method": "r²SCAN", "program": "dft", "energy_above_hull_meV_per_atom": 81, "magnetic_order": "none"}, "notes_on_the_results": {"notes": ["Relaxed in a learned potential, the crystal itself gains a little by distorting, which may have lowered this surface energy by up to 0.05 J/m².", "The surface stress isn't converged with thickness: a thinner slab gives 0.4 N/m.", "Another cut of this face, which the learned potential puts about as low or lower, wasn't calculated to the end or failed a check."]}, "run_times": {"this_property": ["The learned potential PET-OMat, first guess at the structure, which DFT may not use (11 atoms): 10 s on 4 vCPUs (AMD EPYC).", "The learned potential PET-OMat, screening and relaxations of candidate slabs, 3 runs (at most 128 atoms): from 75 s (1 face) to 8.7 min (13 faces) on 16 vCPUs (AMD EPYC), summing to 13 min.", "r²SCAN relaxation in a fixed cell, 2 runs (cell with vacuum, 6 steps): 16 s (22 atoms, 16 k-points) and 27 s (33 atoms, 8 k-points) on 16 vCPUs.", "r²SCAN single point, 4 runs: from 13 s (11 atoms, 60 k-points) to 48 s (33 atoms, 10 k-points, cell with vacuum) on 4 vCPUs, summing to 97 s.", "r²SCAN relaxation in a fixed cell, 6 runs (cell with vacuum): from 20 s (33 atoms, 8 k-points, 5 steps) to 66 s (55 atoms, 12 k-points, 9 steps) on 16 vCPUs (AMD EPYC), summing to 3.6 min.", "r²SCAN single point, 9 runs: from 15 s (33 atoms, 25 k-points, cell with vacuum) to 2.5 min (55 atoms, 70 k-points, cell with vacuum) on 16 vCPUs, summing to 6.3 min.", "r²SCAN single point, 5 runs: from 11 s (11 atoms, 70 k-points) to 40 s (33 atoms, 8 k-points, cell with vacuum) on 4 vCPUs, summing to 2.0 min.", "r²SCAN single point with band energies, 4 runs (cell with vacuum): from 39 s (33 atoms, 25 k-points, bands at 39 k-points) to 2.0 min (55 atoms, 21 k-points, bands at 24 k-points) on 16 vCPUs (AMD EPYC), summing to 4.7 min.", "r²SCAN single point with band energies, 2 runs (11 atoms, bands at 1 k-point): 6 s (49 k-points) and 8 s (147 k-points) on 4 vCPUs (Intel Xeon).", "HSE06 single point with band energies (11 atoms, 147 k-points, bands at 2 k-points): 28 s on 16 vCPUs (Intel Xeon).", "HSE06 single point, 3 runs (cell with vacuum): from 20 s (22 atoms, 9 k-points) to 75 s (33 atoms, 8 k-points) on 16 vCPUs (AMD EPYC), summing to 2.2 min.", "Together these used 8.4 vCPU-hours.", "These runs were for 4 cuts of its faces together."]}}